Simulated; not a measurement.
{"formula": "ZrCuSn2", "space_group": "P4/nmm", "property": "electron–phonon coupling and superconductivity", "method": {"name": "Harmonic phonons and their coupling to the electrons by linear response in PBEsol, with spin–orbit coupling, and then the isotropic Eliashberg equations, with an assumed μ* of 0.13, the conventional value (arXiv:cond-mat/9604124), which we take at the phonons' root mean square energy", "program": "dft", "known_error": "In our tests on 11 heavy superconductors it gave 0.4 to 3.4 times the measured transition temperatures, and typically 0.8 times."}, "notes": ["The mesh of phonons stands for a supercell 12 Å wide. The electrons' smearing of 0.4 eV, with which the phonons were calculated, can hide a weak charge-density wave. For the sums over the Fermi surface, the phonons and their coupling were interpolated onto a much denser mesh.", "Our own script gets the gap at 0 K, which is Δ and not 2Δ, from the isotropic transition by Mitrović's fit, the coherence length from that gap, and the penetration depth from λ and the plasma energy, as means over directions for a crystal without defects.", "It's in PBEsol since we don't run r²SCAN's linear response with spin–orbit coupling."], "caution": "Some of these results are doubtful; see the notes after them.", "structure": {"origin_choice": 2, "cell": {"a": 4.158, "c": 9.289}, "sites": [["Zr", "2c", 0.25, 0.25, 0.2492], ["Cu", "2a", 0.75, 0.25, 0], ["Sn", "2b", 0.75, 0.25, 0.5], ["Sn", "2c", 0.25, 0.25, 0.8291]], "relaxed_in": "r²SCAN", "starting_structure": "a calculated one from the Materials Cloud three-dimensional crystals database, as copied in the data set Massive Atomic Diversity"}, "values": {"electron_phonon_coupling_lambda": 0.46, "lambda_by_the_element_that_moves": {"Zr": 0.11, "Cu": 0.11, "Sn": 0.24}, "three_lowest_branches_share_of_lambda_percent": 31, "most_strongly_coupled_share_of_the_zone_that_gives_half_of_lambda_percent": 45, "superconducting_temperature_K": 0.53, "superconducting_temperature_at_other_mu_star_K": {"0.10": 1.0, "0.16": 0.24}, "superconducting_temperature_anisotropic_K": 0.61, "superconducting_temperature_by_mcmillans_formula_K": 0.65, "superconducting_temperature_by_allen_and_dynes_formula_K": 0.66, "superconducting_gap_meV": 0.081, "london_penetration_depth_nm": 56, "coherence_length_nm": 910, "sommerfeld_coefficient_with_phonon_enhancement_mJ_per_K2_per_mol_of_formula_units": 7.0, "states_of_both_spins_at_fermi_level_per_eV_per_atom": 0.51, "plasma_energy_eV": 4.2, "root_mean_square_fermi_speed_1e6_m_per_s": 0.51, "coupling_weighted_logarithmic_mean_phonon_energy_meV": 12, "coupling_weighted_root_mean_square_phonon_energy_meV": 15, "lambda_times_mean_square_phonon_energy_meV2": 110, "phonon_energy_below_which_half_of_lambda_lies_meV": 13, "highest_phonon_energy_meV": 27}, "ground_state": {"method": "r²SCAN", "program": "dft", "energy_above_hull_meV_per_atom": 0, "magnetic_order": "none"}, "notes_on_the_results": {"notes": ["The values aren't for the structure given, but for the one to which it relaxes again in PBEsol without spin–orbit coupling, where its volume is 2.8% smaller.", "The anisotropic transition temperature is from equations that let the gap vary over the Fermi surface, and follow the density of states away from the Fermi level. At a quarter of that temperature, the middle 90% of the states at the Fermi level have gaps of 0.063 to 0.108 meV, a spread of 51% of their mean. With a transition under 1 K, that spread is unsure, and isn't among the values.", "With an eighth of the points on the mesh for the Fermi surface, λ comes out within 1%, and the transition within 0.1 K. The full mesh's density of states is within 3% of the converged one. The phonons' own mesh wasn't refined. At q = (0, 0, 0.5), q = (0.5, 0, 0.5) and q = (0.5, 0.5, 0.5) in the reciprocal axes of the cell that is given, where a distortion would double the primitive cell, the phonons are merely interpolated, so an instability there could be missed."]}, "run_times": {"this_property": ["PBEsol single point, 2 runs (8 atoms): 7 s (64 k-points) and 13 s (576 k-points) on 4 vCPUs (AMD EPYC).", "PBEsol relaxation (8 atoms, 256 k-points, 5 steps): 18 s on 4 vCPUs (AMD EPYC).", "PBEsol+SOC DFPT electron–phonon coupling with its ground state, Boltzmann resistivity and Eliashberg equations (8 atoms, 216 k-points, 8-point q-mesh, 4,096-point fine k- and q-mesh): 63 min on 60 vCPUs (AMD EPYC).", "Together these used 63 vCPU-hours."]}}